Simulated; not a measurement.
{"formula": "Mn2Fe", "space_group": "Cmcm", "property": "optical response and colour of a metal", "method": {"name": "r²SCAN", "program": "dft", "known_error": "In our tests on 21 metals, its reflectance near 633 nm missed the measured one by 4 percentage points in the median, but by 19 to 28 in copper, TiN and AuAl₂, and in an earlier test by 38 in VN."}, "notes": ["The spectrum is that of independent particles, without local fields or spin–orbit coupling. The free electrons' damping isn't calculated, but taken as 0.1 eV. The transitions between bands are smeared by 0.1 eV, and their lifetimes, which would smooth peaks and dips, are left out.", "A reflectance is a flat surface's at normal incidence, and the colour is that of its mirror reflection in daylight. They and ε are means over polarisations. The film is free-standing and has that mean ε, and the sunlight is AM1.5G. The sphere is far smaller than the wavelength, and a value for a range is a mean over photon energy.", "These are the figures of the magnetic order that is given, and can change much with that order. The plasma energy and colour can be far off if the moments are false.", "The lowest plasmon is taken as the first energy at which ε₁ rises through zero with an ε₂ under 2, or under 5 if that zero is sharp. The strongest peak of energy loss can lie far higher. Over 8 eV ε₁ often grazes zero, so the plasmon can be many eV wide, and another zero could have counted. Its energy hasn't been tested against measurement.", "The remaining notes are on the crystal's structure and ground state.", "r²SCAN puts the magnetic metals Cr, Fe and Co too low in energy beside many of their compounds, so one that has been made can seem unstable, most of all where that element is among its competing phases.", "r²SCAN can give a metal moments that are too large, or that the real one lacks, and can choose the wrong order.", "r²SCAN's large moments on Mn made several metals' volumes over 5% too large in our tests."], "caution": "The crystal's structure or ground state is in some doubt; see the notes after the results.", "values": {"unscreened_plasma_energy_of_free_electrons_eV": 3.36, "least_unscreened_plasma_energy_over_polarisations_eV": 2.97, "polarisation_of_plasmon_and_onset": "along a", "lowest_plasmon_eV": 10.73, "interband_onset_eV": null, "reflectance_percent": {"450 nm": 50, "550 nm": 52, "633 nm": 56, "650 nm": 56}, "permittivity_at_633_nm": {"ε1": -1.3, "ε2": 21}, "interband_ε2": {"0.5 eV": 64, "0.75 eV": 49, "1 eV": 42, "1.25 eV": 32, "1.5 eV": 27, "2 eV": 20, "3 eV": 16, "5 eV": 7.7}, "plasmonic_quality_−ε1/ε2_at_633_nm": 0.06, "colour_CIELAB": {"L*": 78, "a*": 3, "b*": 3, "C*": 4}, "sunlight_absorbed_by_an_opaque_piece_percent": 42, "daylight_through_a_10_nm_film_percent": 25, "width_of_hyperbolic_range_eV": 0.0, "absorption_of_a_small_sphere_in_water_um2_per_um3": {"400 to 700 nm": 15, "700 to 1350 nm": 4.9}, "mean_interband_ε2_from_800_to_2500_nm": 41}, "structure": {"cell": {"a": 2.682, "b": 13.938, "c": 4.349}, "sites": [["Mn", "4c", 0, 0.0603, 0.25], ["Mn", "4c", 0, 0.388, 0.25], ["Fe", "4c", 0, 0.7309, 0.25]], "relaxed_in": "r²SCAN", "starting_structure": "a calculated one from the Alexandria database"}, "ground_state": {"method": "r²SCAN", "program": "dft", "energy_above_hull_meV_per_atom": 100, "magnetic_order": "ferrimagnetic"}, "notes_on_the_results": {"notes": ["The free electrons' plasma energy is 3.36 eV (3.7 along a, 3.0 along b and 3.4 along c). The plasmon is given for light polarised along a, where the crystal conducts best. That polarisation's ε₁ first rises through zero at 1.56 eV, but with an ε₂ of 24 that is too damped to count as a plasmon. The lowest zero that is sharp, or has little loss, is the plasmon at 10.73 eV.", "For light polarised along a, the ε₂ of the transitions between bands is already over 1 at 0.3 eV, the lowest energy that is looked at, so no onset is given. A clear window, in which it stays under 1 just above the plasmon, is looked for only where the plasmon lies under 5 eV.", "The absorption of a small sphere of it in water has no strong, clear peak between 0.5 and 5 eV, but rises to 69 μm² per μm³ by 5 eV. The sphere's plasmon needs ε₁ near −3.5 and a small ε₂.", "From 0.53 eV to 1.22 eV, ε₁ is negative for one polarisation and positive for another, and that is the widest of several such stretches. But to count as hyperbolic it has to be larger in size than ε₂ in both, and no such range is 0.05 eV wide. Within that stretch it comes nearest at 0.88 eV, where ε is −9.5 + 42i along a, 7.1 + 46i along b and 1.2 + 55i along c.", "The remaining notes are on the crystal's structure and ground state.", "Another structure of this formula, one from Alexandria in space group I4/mmm, lies 50 meV per atom below the crystal."]}, "run_times": {"this_property": ["r²SCAN single point with independent-particle optics (6 atoms, 1,120 k-points, 560-point k-mesh for the optics, 106 bands, k·p interpolation between the k-points, spin-polarised): 2.8 min on 4 vCPUs (AMD EPYC)."]}}